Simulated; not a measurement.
{"material": "amorphous Al₀.₉Hf₀.₁O₁.₅₅ on InGaAs₂", "family": "amorphous insulators on silicon, germanium and other cubic channels", "design": {"channel": "InGaAs2", "host": "Al", "guest": "Hf", "share": 0.1, "nitrogen": 0}, "what": "one cell of amorphous Al₀.₉Hf₀.₁O₁.₅₅", "formula": "Al42Hf5O73", "method": "Quenched from the melt with the learned potential PET-MAD, which also gave the vibrations, and relaxed with its cell in r²SCAN (our DFT code). The gap with vibrations is from one snapshot, so its difference from the gap at rest is noisy. A gap is at Γ. It passes over one filled level for every 20 anions, and up to as many empty ones that are spread over fewer than ten atoms. Our DFT code is version 0.2.0, and VASP is version 6.6.1, in our patched build r10. PET-MAD gives forces in two ways, as the gradient of its energy and by a quicker direct prediction, which needn't agree with it. This cell was quenched with the gradient, and the glasses in the method's own check against measurements with the direct forces. The optical permittivity is from r²SCAN in VASP.", "check_against_measurements": {"summary": "This method failed its check, against internal photoemission from one group on 12 channels and photoemission from seven groups on silicon. Between channels, a change in the insulator's conduction edge over the channel's valence edge was 0.68 eV off (root mean square), where 0.5 was allowed and predicting no change gives 0.70. A change of insulator was 0.69 eV off for electrons, against 0.64, and 0.87 for holes, against 0.92. Without silica, both were about twice as far off as predicting no change. Against internal photoemission, the conduction edges of insulators other than silica lay 0.5 eV too low on silicon, on average, and 0.5 eV too high on germanium. Barriers for holes were 0.7 eV too high on average, and Al₂O₃'s and HfO₂'s on silicon 0.9 to 2.3 eV too high. Nine of the alloy channels weren't compared, SiGe among them. The channel's gap, which the barrier for electrons subtracts, is unchecked, as are the density, the permittivity and the bonds.", "properties": {}}, "caveats": ["By our own rule, a cell is partly crystallised if its cations' strongest Bragg peak is over half a perfect crystal's. Glassy ones have 0.15 to 0.4 of it, and some lie between.", "The hybrid's gaps of these glasses can miss those of real films by about 2 eV either way. Silica's is 9.9 eV against a measured 8.9 (Afanas'ev and Stesmans, 2000)."], "quench_ps": 14.1, "partly_crystallised": false, "density_g_cm3": 3.897, "optical_permittivity_zz": 2.902, "gap_ev": {"r2scan": 4.638, "hse06": 5.705, "dielectric_dependent_pbe0": 7.393, "dielectric_dependent_pbe0_with_vibrations": 7.092}, "cations": {"Al": {"anions_around": 4.69, "median_bond_angstrom": 1.824}, "Hf": {"anions_around": 6.2, "median_bond_angstrom": 2.069}}, "largest_force_left_ev_angstrom": 0.032, "structure_from_learned_potential": {"lattice_angstrom": [[11.139, 0.0, 0.0], [0.0, 11.139, 0.0], [0.0, 0.0, 11.139]], "sites_fractional": [["O", 0.5226, 0.4281, 0.6229], ["Al", 0.3504, 0.8832, 0.7806], ["O", 0.7113, 0.6153, 0.4895], ["O", 0.3385, 0.1981, 0.6774], ["Al", 0.866, 0.8608, 0.0856], ["O", 0.2548, 0.539, 0.9702], ["Al", 0.4788, 0.8531, 0.4991], ["O", 0.3016, 0.8726, 0.3938], ["O", 0.6824, 0.1386, 0.3193], ["Al", 0.8272, 0.9375, 0.8559], ["O", 0.1258, 0.7805, 0.5583], ["O", 0.8859, 0.6975, 0.633], ["O", 0.2454, 0.619, 0.448], ["Hf", 0.3979, 0.9621, 0.2273], ["O", 0.5418, 0.0151, 0.5989], ["O", 0.7271, 0.8133, 0.787], ["O", 0.0036, 0.9356, 0.132], ["O", 0.9542, 0.041, 0.843], ["Al", 0.8086, 0.3153, 0.6088], ["Al", 0.2206, 0.1593, 0.5703], ["O", 0.2333, 0.2651, 0.001], ["O", 0.8951, 0.5557, 0.841], ["O", 0.3314, 0.5723, 0.2355], ["O", 0.5383, 0.1789, 0.8003], ["O", 0.717, 0.3783, 0.4837], ["Al", 0.7154, 0.6952, 0.6295], ["Al", 0.615, 0.9177, 0.7147], ["O", 0.8987, 0.4537, 0.5786], ["Al", 0.2536, 0.1276, 0.0798], ["Al", 0.1443, 0.8503, 0.1416], ["O", 0.539, 0.4249, 0.1146], ["Al", 0.8229, 0.04, 0.603], ["O", 0.6738, 0.4044, 0.9154], ["Al", 0.5934, 0.6204, 0.3807], ["Al", 0.9804, 0.7134, 0.301], ["O", 0.7737, 0.9704, 0.0032], ["O", 0.2909, 0.1183, 0.4382], ["Al", 0.1674, 0.7601, 0.8741], ["O", 0.1254, 0.4125, 0.3013], ["Al", 0.8345, 0.9379, 0.3593], ["O", 0.1721, 0.7422, 0.0307], ["O", 0.3519, 0.786, 0.1872], ["O", 0.5225, 0.4749, 0.3737], ["Al", 0.6771, 0.2423, 0.8658], ["O", 0.7392, 0.0263, 0.7381], ["Al", 0.5639, 0.3673, 0.4821], ["O", 0.7727, 0.918, 0.2176], ["Al", 0.079, 0.0072, 0.7448], ["O", 0.3589, 0.8628, 0.6201], ["Al", 0.2718, 0.2066, 0.8435], ["Al", 0.9714, 0.8105, 0.5624], ["O", 0.9233, 0.8159, 0.4098], ["O", 0.4952, 0.9412, 0.8249], ["O", 0.8524, 0.1657, 0.1612], ["O", 0.9325, 0.0653, 0.3471], ["Al", 0.5674, 0.5129, 0.9926], ["Al", 0.9795, 0.2107, 0.8389], ["O", 0.3209, 0.5894, 0.6973], ["O", 0.4562, 0.6321, 0.0068], ["O", 0.5383, 0.213, 0.5071], ["O", 0.9506, 0.2793, 0.6961], ["O", 0.4825, 0.4839, 0.8409], ["Al", 0.9762, 0.4373, 0.2662], ["Al", 0.6168, 0.4534, 0.7551], ["O", 0.6883, 0.5946, 0.7489], ["O", 0.3451, 0.0945, 0.9337], ["O", 0.8912, 0.4743, 0.1308], ["Al", 0.3731, 0.5977, 0.8657], ["Hf", 0.3488, 0.4187, 0.6633], ["O", 0.1171, 0.1641, 0.1873], ["Al", 0.5022, 0.067, 0.9365], ["Al", 0.4931, 0.1561, 0.6516], ["Al", 0.8299, 0.1961, 0.3579], ["O", 0.5191, 0.993, 0.0977], ["O", 0.8888, 0.7954, 0.9338], ["O", 0.8231, 0.1788, 0.5276], ["O", 0.4727, 0.7186, 0.406], ["O", 0.6241, 0.1607, 0.9945], ["O", 0.0978, 0.6768, 0.762], ["O", 0.9328, 0.5693, 0.3508], ["Al", 0.2568, 0.4802, 0.3664], ["Al", 0.8179, 0.4965, 0.445], ["O", 0.1864, 0.9092, 0.8133], ["Al", 0.9832, 0.0833, 0.1939], ["Al", 0.1832, 0.4016, 0.9424], ["O", 0.7227, 0.6042, 0.0028], ["O", 0.9494, 0.9478, 0.6349], ["O", 0.3278, 0.7484, 0.8546], ["Hf", 0.6961, 0.072, 0.1352], ["O", 0.1123, 0.2558, 0.508], ["O", 0.8941, 0.7217, 0.1665], ["O", 0.0292, 0.3604, 0.9243], ["O", 0.1297, 0.1561, 0.7929], ["O", 0.5976, 0.8001, 0.6015], ["O", 0.742, 0.9709, 0.483], ["O", 0.8364, 0.2472, 0.9063], ["O", 0.1638, 0.0181, 0.6058], ["Al", 0.0375, 0.3642, 0.5908], ["Al", 0.3123, 0.7199, 0.3344], ["Al", 0.7882, 0.6056, 0.1499], ["Al", 0.1952, 0.6378, 0.607], ["O", 0.3425, 0.3568, 0.288], ["O", 0.2946, 0.3963, 0.5029], ["O", 0.5146, 0.9607, 0.375], ["O", 0.8869, 0.3429, 0.3487], ["O", 0.1018, 0.5045, 0.6281], ["O", 0.6806, 0.6109, 0.2551], ["O", 0.2494, 0.3629, 0.8025], ["Al", 0.6048, 0.0706, 0.4462], ["Al", 0.7841, 0.6815, 0.87], ["O", 0.2397, 0.9715, 0.1169], ["O", 0.702, 0.3193, 0.7201], ["Al", 0.3174, 0.6582, 0.0876], ["Al", 0.4504, 0.4519, 0.232], ["Al", 0.9778, 0.5837, 0.7076], ["Al", 0.2313, 0.8986, 0.53], ["Hf", 0.2253, 0.2303, 0.3208], ["Hf", 0.8595, 0.4215, 0.9577], ["O", 0.1281, 0.7518, 0.2682], ["O", 0.3483, 0.1396, 0.2091]]}, "structure_after_r2scan": {"lattice_angstrom": [[11.219, -0.134, -0.188], [-0.134, 11.255, 0.009], [-0.188, 0.009, 10.781]], "sites_fractional": [["O", 0.5223, 0.4309, 0.6139], ["Al", 0.3492, 0.8815, 0.7857], ["O", 0.6861, 0.6262, 0.5114], ["O", 0.3431, 0.2045, 0.6802], ["Al", 0.8713, 0.8577, 0.0919], ["O", 0.2551, 0.5382, 0.9672], ["Al", 0.471, 0.858, 0.4976], ["O", 0.3057, 0.8727, 0.392], ["O", 0.6881, 0.1324, 0.3152], ["Al", 0.8381, 0.9411, 0.8559], ["O", 0.1247, 0.7748, 0.5535], ["O", 0.878, 0.7005, 0.6407], ["O", 0.2472, 0.615, 0.4425], ["Hf", 0.4022, 0.9636, 0.2249], ["O", 0.549, 0.0253, 0.6012], ["O", 0.7285, 0.8172, 0.7894], ["O", 0.0087, 0.9325, 0.1453], ["O", 0.9648, 0.0529, 0.8472], ["Al", 0.8, 0.3216, 0.5933], ["Al", 0.212, 0.1502, 0.5885], ["O", 0.218, 0.2596, 0.9998], ["O", 0.8953, 0.5569, 0.8486], ["O", 0.3299, 0.5777, 0.226], ["O", 0.542, 0.1808, 0.798], ["O", 0.7165, 0.3868, 0.4549], ["Al", 0.7043, 0.7125, 0.647], ["Al", 0.6116, 0.9262, 0.7224], ["O", 0.8713, 0.472, 0.5893], ["Al", 0.2531, 0.1317, 0.0892], ["Al", 0.1497, 0.8492, 0.1394], ["O", 0.5501, 0.4366, 0.116], ["Al", 0.8202, 0.0372, 0.6077], ["O", 0.6807, 0.4068, 0.9152], ["Al", 0.5823, 0.6239, 0.3855], ["Al", 0.9885, 0.7083, 0.3079], ["O", 0.788, 0.9726, 0.0055], ["O", 0.299, 0.112, 0.4602], ["Al", 0.1618, 0.7518, 0.8647], ["O", 0.1216, 0.4194, 0.297], ["Al", 0.8357, 0.9266, 0.3669], ["O", 0.1662, 0.7391, 0.0257], ["O", 0.3455, 0.7906, 0.1774], ["O", 0.5091, 0.4823, 0.3683], ["Al", 0.6812, 0.2452, 0.8596], ["O", 0.7423, 0.0294, 0.7471], ["Al", 0.5637, 0.3705, 0.4696], ["O", 0.7739, 0.9084, 0.2194], ["Al", 0.0786, 0.0051, 0.7462], ["O", 0.3559, 0.8724, 0.622], ["Al", 0.2739, 0.2112, 0.8441], ["Al", 0.9723, 0.8061, 0.5732], ["O", 0.9258, 0.8081, 0.4139], ["O", 0.4928, 0.9447, 0.8324], ["O", 0.8658, 0.1667, 0.1815], ["O", 0.9348, 0.0536, 0.3658], ["Al", 0.5728, 0.5224, 0.9882], ["Al", 0.9817, 0.2188, 0.8212], ["O", 0.3138, 0.5784, 0.6899], ["O", 0.4572, 0.634, 0.0036], ["O", 0.5376, 0.2182, 0.4958], ["O", 0.9467, 0.2778, 0.6681], ["O", 0.4855, 0.4851, 0.8371], ["Al", 0.9713, 0.4309, 0.285], ["Al", 0.6195, 0.4576, 0.7515], ["O", 0.6845, 0.6018, 0.7619], ["O", 0.3511, 0.1076, 0.9395], ["O", 0.8819, 0.4615, 0.1446], ["Al", 0.3717, 0.5926, 0.8577], ["Hf", 0.3504, 0.4126, 0.6523], ["O", 0.1269, 0.1587, 0.2084], ["Al", 0.5051, 0.0769, 0.9372], ["Al", 0.4911, 0.1614, 0.6432], ["Al", 0.8386, 0.1859, 0.3585], ["O", 0.5264, 0.9972, 0.0972], ["O", 0.8979, 0.7995, 0.9348], ["O", 0.792, 0.1718, 0.5274], ["O", 0.4692, 0.7249, 0.3977], ["O", 0.6361, 0.1645, 0.996], ["O", 0.0939, 0.6599, 0.7513], ["O", 0.9331, 0.566, 0.3635], ["Al", 0.2575, 0.4825, 0.3506], ["Al", 0.7939, 0.531, 0.4483], ["O", 0.184, 0.9047, 0.8144], ["Al", 0.9935, 0.0777, 0.212], ["Al", 0.1833, 0.4008, 0.9395], ["O", 0.7206, 0.6136, 0.0136], ["O", 0.9424, 0.9407, 0.6496], ["O", 0.3221, 0.742, 0.8493], ["Hf", 0.703, 0.0663, 0.1349], ["O", 0.1241, 0.2478, 0.5031], ["O", 0.8965, 0.7152, 0.1707], ["O", 0.0302, 0.3629, 0.9084], ["O", 0.1369, 0.1601, 0.765], ["O", 0.5816, 0.8074, 0.6127], ["O", 0.7422, 0.9572, 0.4881], ["O", 0.8408, 0.2498, 0.894], ["O", 0.1495, 0.0071, 0.5982], ["Al", 0.0239, 0.3556, 0.5454], ["Al", 0.3065, 0.7212, 0.3286], ["Al", 0.7909, 0.5971, 0.1627], ["Al", 0.1844, 0.6267, 0.5986], ["O", 0.3329, 0.36, 0.2572], ["O", 0.3019, 0.386, 0.4809], ["O", 0.518, 0.9636, 0.3764], ["O", 0.9256, 0.3222, 0.3943], ["O", 0.0869, 0.4956, 0.5997], ["O", 0.7067, 0.5933, 0.2926], ["O", 0.2576, 0.365, 0.8029], ["Al", 0.614, 0.0744, 0.4495], ["Al", 0.7903, 0.6828, 0.8762], ["O", 0.239, 0.9749, 0.1114], ["O", 0.6984, 0.3257, 0.71], ["Al", 0.3157, 0.6622, 0.0766], ["Al", 0.444, 0.4569, 0.2175], ["Al", 0.9629, 0.5694, 0.6961], ["Al", 0.2278, 0.8975, 0.5258], ["Hf", 0.2418, 0.2312, 0.342], ["Hf", 0.8644, 0.4179, 0.9585], ["O", 0.1335, 0.7492, 0.2697], ["O", 0.3566, 0.1365, 0.2193]]}, "run_times": ["r²SCAN and HSE06 on the channel's crystal in our DFT code (8 atoms): 279 s on 16 vCPUs (AMD EPYC).", "melt and quench of the insulator on the channel with PET-MAD, 10 runs (263 atoms): 598 to 1,430 s each on 16 vCPUs (AMD EPYC, Intel Xeon).", "r²SCAN relaxation of the stack in our DFT code, 10 runs (263 atoms): 203 to 567 s each on 16 vCPUs (AMD EPYC, Intel Xeon).", "melt, quench and vibrations of the glass with PET-MAD, on its energy's gradient, 6 runs (120 atoms): 5,559 to 5,728 s each on 4 vCPUs (AMD EPYC).", "r²SCAN relaxation of the glass in our DFT code, 6 runs (120 atoms): 136 to 316 s each on 16 vCPUs (AMD EPYC, Intel Xeon).", "levels of the glass in our DFT code, once with HSE06 and twice with dielectric-dependent PBE0, 6 runs (120 atoms): 265 to 451 s each on 16 vCPUs (AMD EPYC, Intel Xeon)."]}